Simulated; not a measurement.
{"material": "amorphous SiO₂/largely crystalline HfO₂ with an oxide layer of 50% Ge and 50% Sr, at 3.6×10¹⁴ cations/cm²", "family": "thinner and thicker dipole layers between amorphous silica and largely crystalline hafnia", "design": {"dopant": "Sr", "codopant": "Ge", "share": 50, "cations": 4}, "added_cations_1e14_per_cm2": {"Ge": 1.81, "Sr": 1.81}, "method": "Learned potentials made this structure. NEP89 quenched the two films, and PET-MAD relaxed them, and then, with every mass set to 25 u, melted the middle of the stack at 5000 K, held it at 3200 K for 4.5 ps, cooled it to 1400 K in 9 ps and then to 100 K, and relaxed it. r²SCAN at 500 eV (PAW, Γ point, dipole correction) then relaxed it for up to 12 steps, towards 0.12 eV/Å. Atoms tagged 0 stayed where the potentials put them, and those tagged 2 moved as one body. The undoped stacks' and crystalline oxides' values were calculated beforehand in the DFT code, with the same PAW files. A threshold shift is the vacuum step of a blank, which is the same stack with a layer of HfO₂, less this stack's. The blank's layer has as many cations as this one. What HSE06 adds to the blank is taken from a blank with eight. No cell was tested for whether bonds still join the silica to the hafnia.", "check_against_measurements": "At this dose the method failed its check. With La, Al and Y, mean shifts from the blank were 0.165 V off, where predicting no shift gives 0.166, though the three came out in the measured order. From the stack with no layer, which wasn't the check's zero, they were 0.05 V off. The measured values were interpolated or scaled from other doses, and the other elements and quantities are unchecked at this one. No measured shift was compared for Ge. Measured with Sr alone, in other stacks: the most negative of five caps of unknown dose (Kirsch et al., Applied Physics Letters, 2008), whose shifts were 0.25 to 0.6 V in size (Sivasubramani et al., VLSI Symposium 2007).", "limits": "There is no silicon channel, gate metal or fixed charge, and the layer was put at the interface by hand. The potentials have no explicit long-range electrostatics. PET-MAD's energies favour large dipoles more than r²SCAN's do, so it probably exaggerates differences between layers. The slab's free faces can set its gap. The melt's height is fixed by an assumed volume for each oxide, which the added thickness mostly repeats.", "note": "This is one small glass. Its step scatters from glass to glass by 0.6 to 1.2 V, depending on the layer, so only the mean of many is a prediction. A state's shares are as the DFT code divides it among the atoms, and another division would give other shares.", "zero_of_the_shifts": "The blank only adds HfO₂ to HfO₂, which should shift nothing, yet its vacuum step lies 0.21 ± 0.05 V from that of the stack with no layer, for an unknown cause. So the zero of these shifts is unsure by about that much, and those from the blank were mostly more negative than the measured ones.", "threshold_shift_of_all_cells_V": {"mean": -0.44, "standard_error": 0.072, "cells": 128, "mean_from_the_stack_with_no_layer": -0.226}, "r2SCAN": {"vacuum_step_hafnia_less_silica_eV": -1.315, "slab_gap_eV": 4.222, "highest_filled_state_shares": {"O": 0.95, "Si": 0.0, "Hf": 0.04, "Sr": 0.01, "Ge": 0.0}, "lowest_empty_state_shares": {"O": 0.46, "Si": 0.0, "Hf": 0.51, "Sr": 0.01, "Ge": 0.02}, "threshold_shift_V": 0.655, "largest_force_left_eV_per_angstrom": 0.108, "dopants": {"Ge": {"effective_coordination_number": 4.09, "oxygen_bond_angstrom": 1.771, "share_of_its_oxygens_on_Si": 0.12, "share_of_its_oxygens_on_Hf": 0.88}, "Sr": {"effective_coordination_number": 6.37, "oxygen_bond_angstrom": 2.576, "share_of_its_oxygens_on_Si": 0.21, "share_of_its_oxygens_on_Hf": 0.86}}, "Si_O_Si_bridges": 43, "oxygens_on_one_Si": 10, "O_O_bonds": 0}, "structure_from_the_learned_potentials": {"cell_angstrom": [10.5, 10.5, 28.0], "elements": "O O Si O O Si O O O O Si Si O Si O O Si Si Si O Si O O O Si Si O O O O Si Si O O O O Si O O O O O Si O Si Si O Si O O O O Si O O O O O O O O Si O Si Si Si O O Si O O O O O Hf O O O O O O Hf Hf Hf Hf O Hf Hf O O O O O O O Hf O Hf O O O O O O Hf O Hf Hf O O Hf O Hf O O O O O Hf Hf Hf O O Hf O O O Hf O O O Hf Hf O O Hf O O O O Hf Hf O O Sr O O Ge Ge Sr O O O O", "tags": "1001110011011110011100101001010001101000000101000011000101100111111101012112212121111221111122222121122112221122212211111111222211122122121122221111111111", "positions_angstrom": [[10.272, 5.609, 11.282], [4.109, 6.675, 7.609], [1.584, 4.051, 8.132], [9.856, 10.446, 12.226], [8.544, 5.496, 13.287], [1.093, 4.623, 11.222], [2.352, 7.379, 5.856], [8.678, 5.124, 7.749], [6.078, 0.709, 12.187], [8.824, 3.56, 9.864], [1.629, 8.667, 6.576], [8.886, 6.25, 11.878], [0.79, 8.265, 13.051], [1.875, 8.586, 9.789], [3.582, 7.494, 16.361], [1.655, 8.47, 8.202], [7.398, 9.168, 8.665], [1.067, 8.388, 14.629], [6.643, 0.262, 10.69], [3.904, 1.568, 10.785], [3.836, 0.393, 6.434], [2.869, 3.189, 7.664], [3.497, 7.611, 12.891], [0.127, 3.354, 7.968], [3.375, 6.568, 11.666], [7.943, 5.652, 6.385], [7.91, 9.407, 5.565], [0.448, 8.707, 10.518], [6.96, 10.434, 7.745], [2.778, 7.373, 10.378], [5.672, 6.67, 8.029], [6.789, 10.482, 6.124], [5.194, 10.15, 5.884], [2.653, 9.988, 10.017], [0.972, 7.053, 15.498], [5.534, 3.272, 6.79], [10.244, 8.897, 11.972], [0.074, 8.82, 6.088], [6.182, 8.06, 8.724], [6.534, 6.389, 6.697], [7.602, 4.289, 5.513], [2.514, 9.981, 6.182], [3.943, 3.288, 6.434], [5.317, 10.174, 9.984], [9.007, 8.393, 6.291], [2.748, 0.232, 14.451], [3.984, 0.674, 8.039], [2.973, 6.073, 6.603], [8.116, 2.613, 7.416], [3.692, 1.853, 5.68], [0.769, 3.188, 11.89], [1.657, 4.395, 9.72], [9.042, 3.619, 8.264], [3.614, 4.779, 5.78], [7.008, 1.477, 5.48], [4.859, 5.98, 11.325], [8.846, 6.849, 5.738], [2.344, 5.344, 12.02], [7.576, 6.141, 10.912], [8.65, 8.45, 7.889], [5.913, 5.393, 8.997], [3.915, 0.383, 9.63], [7.273, 1.627, 10.159], [7.775, 2.946, 10.949], [4.532, 1.403, 12.28], [6.176, 5.379, 10.606], [9.005, 7.852, 12.077], [6.442, 3.865, 11.12], [7.038, 2.917, 6.25], [7.712, 9.627, 10.201], [1.665, 5.462, 7.354], [3.936, 0.28, 13.312], [0.568, 6.054, 22.514], [5.561, 1.124, 17.107], [0.633, 3.042, 16.239], [8.208, 7.795, 20.505], [5.488, 0.8, 20.7], [9.709, 5.992, 18.858], [8.253, 2.543, 22.46], [2.041, 10.073, 18.053], [0.563, 2.554, 22.519], [4.354, 7.771, 18.076], [0.648, 0.809, 18.524], [8.26, 4.098, 14.638], [3.845, 3.892, 14.591], [0.561, 9.556, 22.52], [6.961, 4.294, 22.087], [7.134, 7.443, 15.726], [6.547, 2.92, 15.091], [1.968, 2.351, 17.925], [4.403, 3.769, 16.612], [0.046, 1.151, 16.683], [8.209, 4.292, 20.502], [8.253, 9.54, 22.466], [5.488, 4.3, 20.697], [1.71, 7.805, 22.091], [0.238, 0.802, 20.703], [9.275, 9.676, 16.505], [2.958, 7.811, 20.504], [4.268, 2.537, 18.908], [8.985, 7.617, 16.799], [8.208, 0.791, 20.507], [5.488, 7.803, 20.699], [9.571, 2.346, 18.876], [3.638, 0.798, 17.885], [0.236, 7.804, 20.704], [4.373, 2.55, 20.986], [6.959, 7.795, 22.09], [7.953, 9.153, 15.084], [7.04, 3.179, 17.997], [1.708, 0.804, 22.094], [8.258, 6.039, 22.46], [9.624, 2.549, 20.988], [7.972, 0.685, 16.714], [5.812, 2.548, 22.514], [3.004, 9.556, 22.464], [4.245, 5.872, 18.812], [9.664, 4.526, 16.202], [3.13, 4.148, 18.376], [10.444, 6.154, 17.061], [10.381, 1.773, 12.913], [3.352, 0.862, 15.812], [0.193, 9.566, 15.223], [7.906, 1.38, 18.497], [2.959, 4.302, 20.501], [3.009, 6.055, 22.455], [3.006, 2.558, 22.463], [9.626, 6.048, 20.988], [4.266, 5.727, 14.46], [7.288, 5.467, 15.77], [1.494, 0.983, 13.819], [9.622, 9.551, 20.992], [6.957, 0.795, 22.091], [4.506, 9.647, 18.791], [5.815, 6.048, 22.511], [4.376, 6.051, 20.982], [1.996, 3.538, 14.938], [0.238, 4.299, 20.703], [9.513, 10.031, 18.646], [1.516, 4.812, 17.415], [1.713, 4.302, 22.089], [4.371, 9.552, 20.99], [5.811, 9.548, 22.518], [2.959, 0.809, 20.508], [7.331, 5.554, 18.54], [8.459, 2.682, 12.392], [4.477, 2.788, 13.075], [3.995, 7.483, 14.597], [5.903, 2.8, 16.736], [6.266, 0.231, 14.757], [9.772, 2.659, 14.626], [5.558, 8.254, 14.693], [2.597, 9.086, 14.704], [6.204, 7.58, 17.48]]}, "structure_after_r2SCAN": {"cell_angstrom": [10.5, 10.5, 28.0], "elements": "O O Si O O Si O O O O Si Si O Si O O Si Si Si O Si O O O Si Si O O O O Si Si O O O O Si O O O O O Si O Si Si O Si O O O O Si O O O O O O O O Si O Si Si Si O O Si O O O O O Hf O O O O O O Hf Hf Hf Hf O Hf Hf O O O O O O O Hf O Hf O O O O O O Hf O Hf Hf O O Hf O Hf O O O O O Hf Hf Hf O O Hf O O O Hf O O O Hf Hf O O Hf O O O O Hf Hf O O Sr O O Ge Ge Sr O O O O", "tags": "1001110011011110011100101001010001101000000101000011000101100111111101012112212121111221111122222121122112221122212211111111222211122122121122221111111111", "positions_angstrom": [[10.31, 5.691, 11.216], [4.109, 6.675, 7.609], [1.584, 4.051, 8.132], [9.867, 10.514, 12.185], [8.603, 5.558, 13.228], [1.11, 4.678, 11.198], [2.352, 7.379, 5.856], [8.678, 5.124, 7.749], [6.117, 0.777, 12.143], [8.832, 3.589, 9.862], [1.629, 8.667, 6.576], [8.922, 6.315, 11.82], [0.874, 8.355, 12.907], [1.863, 8.623, 9.779], [3.638, 7.592, 16.288], [1.655, 8.47, 8.202], [7.398, 9.168, 8.665], [1.134, 8.48, 14.486], [6.66, 0.299, 10.655], [3.94, 1.629, 10.712], [3.836, 0.393, 6.434], [2.869, 3.189, 7.664], [3.494, 7.659, 12.857], [0.127, 3.354, 7.968], [3.379, 6.608, 11.641], [7.943, 5.652, 6.385], [7.91, 9.407, 5.565], [0.405, 8.786, 10.429], [6.96, 10.434, 7.745], [2.738, 7.394, 10.369], [5.672, 6.67, 8.029], [6.789, 10.482, 6.124], [5.194, 10.15, 5.884], [2.665, 10.008, 10.032], [1.074, 7.13, 15.337], [5.534, 3.272, 6.79], [10.252, 8.971, 11.901], [0.074, 8.82, 6.088], [6.182, 8.06, 8.724], [6.534, 6.389, 6.697], [7.602, 4.289, 5.513], [2.514, 9.981, 6.182], [3.943, 3.288, 6.434], [5.327, 10.184, 9.983], [9.007, 8.393, 6.291], [2.816, 0.33, 14.373], [3.984, 0.674, 8.039], [2.973, 6.073, 6.603], [8.116, 2.613, 7.416], [3.692, 1.853, 5.68], [0.76, 3.257, 11.873], [1.681, 4.406, 9.71], [9.042, 3.619, 8.264], [3.614, 4.779, 5.78], [7.008, 1.477, 5.48], [4.874, 6.042, 11.299], [8.846, 6.849, 5.738], [2.37, 5.368, 12.01], [7.593, 6.195, 10.882], [8.65, 8.45, 7.889], [5.913, 5.393, 8.997], [3.926, 0.393, 9.622], [7.272, 1.671, 10.117], [7.784, 2.971, 10.94], [4.571, 1.465, 12.204], [6.193, 5.42, 10.6], [9.026, 7.915, 12.057], [6.472, 3.915, 11.134], [7.038, 2.917, 6.25], [7.727, 9.657, 10.187], [1.665, 5.462, 7.354], [3.952, 0.328, 13.188], [0.731, 6.182, 22.371], [5.704, 1.236, 17.049], [0.693, 3.126, 16.176], [8.371, 7.924, 20.362], [5.651, 0.928, 20.557], [9.87, 6.134, 18.731], [8.416, 2.672, 22.317], [2.204, 10.14, 17.928], [0.726, 2.682, 22.376], [4.436, 7.892, 17.984], [0.803, 0.872, 18.385], [8.316, 4.171, 14.574], [3.917, 3.953, 14.514], [0.724, 9.685, 22.377], [7.123, 4.423, 21.944], [7.192, 7.525, 15.602], [6.598, 3.006, 14.997], [2.096, 2.435, 17.841], [4.5, 3.874, 16.519], [0.205, 1.187, 16.553], [8.371, 4.421, 20.359], [8.415, 9.669, 22.323], [5.65, 4.428, 20.554], [1.873, 7.934, 21.948], [0.401, 0.93, 20.56], [9.342, 9.755, 16.39], [3.121, 7.939, 20.361], [4.405, 2.674, 18.78], [9.059, 7.678, 16.658], [8.371, 0.92, 20.364], [5.65, 7.931, 20.556], [9.738, 2.465, 18.708], [3.782, 0.914, 17.79], [0.398, 7.933, 20.561], [4.535, 2.679, 20.843], [7.122, 7.924, 21.947], [7.966, 9.27, 15.023], [7.183, 3.313, 17.873], [1.871, 0.933, 21.951], [8.42, 6.168, 22.317], [9.786, 2.678, 20.846], [8.121, 0.84, 16.581], [5.974, 2.676, 22.371], [3.167, 9.684, 22.322], [4.372, 5.985, 18.683], [9.736, 4.639, 16.105], [3.242, 4.268, 18.252], [10.566, 6.252, 16.924], [10.408, 1.827, 12.888], [3.52, 0.96, 15.693], [0.178, 9.615, 15.038], [8.055, 1.511, 18.361], [3.122, 4.431, 20.358], [3.172, 6.183, 22.312], [3.169, 2.686, 22.32], [9.788, 6.177, 20.845], [4.339, 5.788, 14.396], [7.336, 5.537, 15.702], [1.549, 1.09, 13.778], [9.784, 9.68, 20.849], [7.12, 0.923, 21.948], [4.663, 9.773, 18.678], [5.978, 6.177, 22.368], [4.539, 6.18, 20.84], [2.078, 3.609, 14.898], [0.4, 4.428, 20.56], [9.638, 10.123, 18.526], [1.601, 4.898, 17.316], [1.876, 4.431, 21.946], [4.534, 9.68, 20.847], [5.973, 9.676, 22.375], [3.121, 0.937, 20.365], [7.489, 5.707, 18.398], [8.475, 2.706, 12.378], [4.523, 2.842, 13.001], [4.045, 7.541, 14.533], [6.003, 2.918, 16.657], [6.279, 0.327, 14.687], [9.828, 2.734, 14.59], [5.608, 8.316, 14.582], [2.634, 9.201, 14.64], [6.276, 7.703, 17.35]]}, "run_times": ["melt and quench of 2 cells with the learned potential PET-MAD, 64 runs (154 atoms): 1,842 to 5,367 s each on 4 vCPUs (AMD EPYC, Intel Xeon).", "r²SCAN relaxation, 128 runs (154 atoms): 109 to 813 s each on 16 vCPUs (AMD EPYC, Intel Xeon).", "HSE06 single point, 4 runs (154 atoms): 447 to 645 s each on 16 vCPUs (AMD EPYC)."]}